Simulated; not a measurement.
{"formula": "Ir4PtIn5", "space_group": "P4/mmm", "property": "optical response and colour of a metal", "method": {"name": "r²SCAN", "program": "dft", "known_error": "In our tests on 21 metals, its reflectance near 633 nm missed the measured one by 4 percentage points in the median, but by 19 to 28 in copper, TiN and AuAl₂, and in an earlier test by 38 in VN."}, "notes": ["The spectrum is that of independent particles, without local fields or spin–orbit coupling. The free electrons' damping isn't calculated, but taken as 0.1 eV. The transitions between bands are smeared by 0.1 eV, and their lifetimes, which would smooth peaks and dips, are left out.", "A reflectance is a flat surface's at normal incidence, and the colour is that of its mirror reflection in daylight. They and ε are means over polarisations. The film is free-standing and has that mean ε, and the sunlight is AM1.5G. The sphere is far smaller than the wavelength, and a value for a range is a mean over photon energy.", "The lowest plasmon is taken as the first energy at which ε₁ rises through zero with an ε₂ under 2, or under 5 if that zero is sharp. The strongest peak of energy loss can lie far higher. Over 8 eV ε₁ often grazes zero, so the plasmon can be many eV wide, and another zero could have counted. Its energy hasn't been tested against measurement."], "values": {"unscreened_plasma_energy_of_free_electrons_eV": 5.9, "least_unscreened_plasma_energy_over_polarisations_eV": 5.53, "polarisation_of_plasmon_and_onset": "along c", "lowest_plasmon_eV": 14.78, "interband_onset_eV": null, "reflectance_percent": {"450 nm": 43, "550 nm": 46, "633 nm": 52, "650 nm": 53}, "permittivity_at_633_nm": {"ε1": -1.2, "ε2": 13}, "interband_ε2": {"0.5 eV": 41, "0.75 eV": 22, "1 eV": 19, "1.25 eV": 17, "1.5 eV": 14, "2 eV": 12, "3 eV": 12, "5 eV": 7.4}, "plasmonic_quality_−ε1/ε2_at_633_nm": 0.09, "colour_CIELAB": {"L*": 74, "a*": 3, "b*": 4, "C*": 5}, "sunlight_absorbed_by_an_opaque_piece_percent": 42, "daylight_through_a_10_nm_film_percent": 35, "width_of_hyperbolic_range_eV": 0.0, "absorption_of_a_small_sphere_in_water_um2_per_um3": {"400 to 700 nm": 18, "700 to 1350 nm": 6.7}, "mean_interband_ε2_from_800_to_2500_nm": 21}, "structure": {"cell": {"a": 3.061, "c": 18.072}, "sites": [["Pt", "1a", 0, 0, 0], ["Ir", "2g", 0, 0, 0.2026], ["Ir", "2g", 0, 0, 0.4011], ["In", "1d", 0.5, 0.5, 0.5], ["In", "2h", 0.5, 0.5, 0.1055], ["In", "2h", 0.5, 0.5, 0.3027]], "relaxed_in": "r²SCAN", "starting_structure": "a guess, made by putting other elements into a known structure and scaling its cell"}, "ground_state": {"method": "r²SCAN", "program": "dft", "energy_above_hull_meV_per_atom": 88, "magnetic_order": "none"}, "notes_on_the_results": {"notes": ["The free electrons' plasma energy is 5.90 eV (5.5 across c and 6.6 along c). The plasmon is given for light polarised along c, where the crystal conducts best. That polarisation's ε₁ first rises through zero at 2.69 eV, but with an ε₂ of 9.3 that is too damped to count as a plasmon. The lowest zero that is sharp, or has little loss, is the plasmon at 14.78 eV.", "Up to 8 eV, the mean ε₂ of the transitions between bands has a local peak of 11 at 6.2 eV. For light polarised along c, the ε₂ of the transitions between bands is already over 1 at 0.3 eV, the lowest energy that is looked at, so no onset is given. A clear window, in which it stays under 1 just above the plasmon, is looked for only where the plasmon lies under 5 eV.", "At 633 nm, by axis, ε is 2.7 + 14i across c and −8.9 + 9.6i along c. Depending on the polarisation, it reflects 45% across c and 66% along c, a contrast of 21 points.", "Between 0.5 and 5 eV, a small sphere of it in water absorbs with its most prominent peak at 3.92 eV, where its cross-section for each volume is 43 μm² per μm³ and ε is 0.19 + 7.5i for the polarisation that absorbs most. The sphere's plasmon needs ε₁ near −3.5 and a small ε₂.", "From 1.46 eV to 2.69 eV, ε₁ is negative for one polarisation and positive for another, and that is the widest of several such stretches. But to count as hyperbolic it has to be larger in size than ε₂ in both, and no such range is 0.05 eV wide. Within that stretch it comes nearest at 2.36 eV, where ε is 4.2 + 14i across c and −2.9 + 8.7i along c."]}, "run_times": {"this_property": ["r²SCAN single point with independent-particle optics (10 atoms, 392 k-points, 155 bands, k·p interpolation between the k-points): 2.2 min on 4 vCPUs (AMD EPYC)."]}}